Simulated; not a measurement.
{"material": "amorphous Al₀.₈Nb₀.₂O₁.₇ on 4H-SiC", "family": "amorphous insulators on GaN and silicon carbide", "design": {"channel": "4H-SiC", "host": "Al", "guest": "Nb", "share": 0.2, "nitrogen": 0}, "what": "one periodic stack of amorphous Al₀.₈Nb₀.₂O₁.₇ and 4H-SiC(0001), with two interfaces", "formula": "Al32Nb8C120H24O80Si120", "method": "Quenched from the melt with the learned potential PET-MAD, and partly relaxed in r²SCAN with the channel's inner planes held. The barriers use this stack's line-up, HSE06 edges for the channel, and dielectric-dependent PBE0 edges for the vibrating glass. The channel is two mirrored halves, whose backs are capped with hydrogen and face each other across a gap.", "check_against_measurements": {"summary": "Barriers for holes were compared with 18 photoemission values from three groups, mostly of simple oxides on GaN. A change of insulator within one group's values was 0.63 eV off, against 1.03 eV for predicting no change, but among the metal oxides alone it was hardly better than predicting no change. Barriers for electrons failed the same check (1.6 eV off, no better than no change), and oxynitrides, the interface's own dipole and the other properties are unchecked.", "properties": {"barrier for holes": {"bar": "missed, with an error in a change of 0.63 eV, where 0.5 was allowed and predicting no change gives 1.03", "least_change_taken_as_resolved": "0.65 eV"}}, "failed": {"barrier for electrons": "an error in a change of 1.63 eV, against a bar of 0.50 and 1.60 for predicting no change"}}, "known_limit": "Against 12 measured cases on GaN and SiC, ten of this method's conduction edges were within about 0.8 eV, as often high as low. MgO's was about 3 eV too low, and that of an oxide of Al and Ti 1.5 eV too high. So a change in the barrier for electrons between insulators was no better than predicting none.", "caveats": ["By our own rule, a cell is partly crystallised if its cations' strongest Bragg peak is over half a perfect crystal's. Glassy ones have 0.15 to 0.4 of it, and some lie between.", "The hybrid's gaps of these glasses can miss those of real films by about 2 eV either way. Silica's is 9.9 eV against a measured 8.9 (Afanas'ev and Stesmans, 2000), and MgO's barriers on GaN are 2.3 eV for holes and 0.1 for electrons, against a measured 1.2 and 2.8 (Supardan and colleagues, 2019)."], "against_photoemission": "This very pair wasn't compared. In the check's Al₂O₃ on 4H-SiC, the insulator's conduction edge over the channel's valence edge is 0.82 eV below one group's measured value, and the barrier for holes is 0.71 eV above one group's measured value. This design may miss by another amount.", "quench_ps": 13.8, "partly_crystallised": false, "strongest_bragg_peak_of_the_cations": 0.22, "barriers_ev": {"electrons": 0.042, "holes": 3.495}, "r2scan_gap_at_one_k_point_ev": 1.341, "largest_force_left_ev_angstrom": 0.718, "structure_from_learned_potential": {"lattice_angstrom": [[9.228, 5.328, 0.0], [-9.228, 5.328, 0.0], [0.0, 0.0, 45.14]], "sites_fractional": [["Si", 0.9977, 0.4976, 0.6087], ["Si", 0.1689, 0.8357, 0.6085], ["Si", 0.004, 0.0038, 0.606], ["Si", 0.1653, 0.3326, 0.6054], ["Si", 0.3328, 0.6628, 0.6071], ["Si", 0.3303, 0.1672, 0.6069], ["Si", 0.4958, 0.4975, 0.6051], ["Si", 0.6675, 0.8347, 0.6066], ["Si", 0.5004, 0.9991, 0.607], ["Si", 0.6546, 0.3283, 0.6102], ["Si", 0.8262, 0.6671, 0.6107], ["Si", 0.8341, 0.1717, 0.6055], ["C", 0.1656, 0.6663, 0.5945], ["C", 0.3337, 0.0017, 0.5932], ["C", 0.1666, 0.1676, 0.592], ["C", 0.3302, 0.498, 0.5919], ["C", 0.4994, 0.8315, 0.5934], ["C", 0.4962, 0.3318, 0.5926], ["C", 0.6643, 0.6668, 0.5933], ["C", 0.8343, 0.0022, 0.593], ["C", 0.6657, 0.1682, 0.5938], ["C", 0.8282, 0.499, 0.5965], ["C", 0.998, 0.832, 0.5951], ["C", 0.0002, 0.3349, 0.5922], ["Si", 0.1663, 0.6666, 0.5521], ["Si", 0.3334, 0.0004, 0.5516], ["Si", 0.1669, 0.1668, 0.5507], ["Si", 0.3326, 0.4997, 0.5507], ["Si", 0.4997, 0.8328, 0.5514], ["Si", 0.4996, 0.3327, 0.5512], ["Si", 0.6666, 0.6667, 0.5515], ["Si", 0.8334, 0.0003, 0.5511], ["Si", 0.6663, 0.1675, 0.5517], ["Si", 0.832, 0.4998, 0.553], ["Si", 0.9994, 0.8324, 0.5522], ["Si", 0.0001, 0.3339, 0.5509], ["C", 0.1667, 0.5, 0.5375], ["C", 0.3333, 0.8333, 0.5375], ["C", 0.1667, 1.0, 0.5375], ["C", 0.3333, 0.3333, 0.5375], ["C", 0.5, 0.6667, 0.5375], ["C", 0.5, 0.1667, 0.5375], ["C", 0.6667, 0.5, 0.5375], ["C", 0.8333, 0.8333, 0.5375], ["C", 0.6667, 1.0, 0.5375], ["C", 0.8333, 0.3333, 0.5375], ["C", 0.0, 0.6667, 0.5375], ["C", 0.0, 0.1667, 0.5375], ["Si", 0.1667, 0.5, 0.4955], ["Si", 0.3333, 0.8333, 0.4955], ["Si", 0.1667, 1.0, 0.4955], ["Si", 0.3333, 0.3333, 0.4955], ["Si", 0.5, 0.6667, 0.4955], ["Si", 0.5, 0.1667, 0.4955], ["Si", 0.6667, 0.5, 0.4955], ["Si", 0.8333, 0.8333, 0.4955], ["Si", 0.6667, 1.0, 0.4955], ["Si", 0.8333, 0.3333, 0.4955], ["Si", 0.0, 0.6667, 0.4955], ["Si", 0.0, 0.1667, 0.4955], ["C", 0.1667, 0.6667, 0.4816], ["C", 0.3333, 0.0, 0.4816], ["C", 0.1667, 0.1667, 0.4816], ["C", 0.3333, 0.5, 0.4816], ["C", 0.5, 0.8333, 0.4816], ["C", 0.5, 0.3333, 0.4816], ["C", 0.6667, 0.6667, 0.4816], ["C", 0.8333, 0.0, 0.4816], ["C", 0.6667, 0.1667, 0.4816], ["C", 0.8333, 0.5, 0.4816], ["C", 0.0, 0.8333, 0.4816], ["C", 0.0, 0.3333, 0.4816], ["Si", 0.1667, 0.6667, 0.4397], ["Si", 0.3333, 0.0, 0.4397], ["Si", 0.1667, 0.1667, 0.4397], ["Si", 0.3333, 0.5, 0.4397], ["Si", 0.5, 0.8333, 0.4397], ["Si", 0.5, 0.3333, 0.4397], ["Si", 0.6667, 0.6667, 0.4397], ["Si", 0.8333, 0.0, 0.4397], ["Si", 0.6667, 0.1667, 0.4397], ["Si", 0.8333, 0.5, 0.4397], ["Si", 0.0, 0.8333, 0.4397], ["Si", 0.0, 0.3333, 0.4397], ["C", 1.0, 0.5, 0.4259], ["C", 0.1667, 0.8333, 0.4259], ["C", 0.0, 0.0, 0.4259], ["C", 0.1667, 0.3333, 0.4259], ["C", 0.3333, 0.6667, 0.4259], ["C", 0.3333, 0.1667, 0.4259], ["C", 0.5, 0.5, 0.4259], ["C", 0.6667, 0.8333, 0.4259], ["C", 0.5, 1.0, 0.4259], ["C", 0.6667, 0.3333, 0.4259], ["C", 0.8333, 0.6667, 0.4259], ["C", 0.8333, 0.1667, 0.4259], ["Si", 1.0, 0.5, 0.384], ["Si", 0.1667, 0.8333, 0.384], ["Si", 0.0, 0.0, 0.384], ["Si", 0.1667, 0.3333, 0.384], ["Si", 0.3333, 0.6667, 0.384], ["Si", 0.3333, 0.1667, 0.384], ["Si", 0.5, 0.5, 0.384], ["Si", 0.6667, 0.8333, 0.384], ["Si", 0.5, 1.0, 0.384], ["Si", 0.6667, 0.3333, 0.384], ["Si", 0.8333, 0.6667, 0.384], ["Si", 0.8333, 0.1667, 0.384], ["C", 0.1667, 0.6667, 0.37], ["C", 0.3333, 0.0, 0.37], ["C", 0.1667, 0.1667, 0.37], ["C", 0.3333, 0.5, 0.37], ["C", 0.5, 0.8333, 0.37], ["C", 0.5, 0.3333, 0.37], ["C", 0.6667, 0.6667, 0.37], ["C", 0.8333, 0.0, 0.37], ["C", 0.6667, 0.1667, 0.37], ["C", 0.8333, 0.5, 0.37], ["C", 0.0, 0.8333, 0.37], ["C", 0.0, 0.3333, 0.37], ["H", 0.1667, 0.6667, 0.3463], ["H", 0.3333, 0.0, 0.3463], ["H", 0.1667, 0.1667, 0.3463], ["H", 0.3333, 0.5, 0.3463], ["H", 0.5, 0.8333, 0.3463], ["H", 0.5, 0.3333, 0.3463], ["H", 0.6667, 0.6667, 0.3463], ["H", 0.8333, 0.0, 0.3463], ["H", 0.6667, 0.1667, 0.3463], ["H", 0.8333, 0.5, 0.3463], ["H", 0.0, 0.8333, 0.3463], ["H", 0.0, 0.3333, 0.3463], ["Si", 0.0002, 0.5041, 0.0027], ["Si", 0.1627, 0.8301, 0.0009], ["Si", 0.998, 0.0002, 0.9998], ["Si", 0.1678, 0.3389, 0.9992], ["Si", 0.3341, 0.6733, 0.0012], ["Si", 0.3285, 0.1578, 0.9978], ["Si", 0.4984, 0.5019, 0.9992], ["Si", 0.6695, 0.8343, 0.0001], ["Si", 0.5034, 0.0051, 0.9994], ["Si", 0.6653, 0.3339, 0.9997], ["Si", 0.8316, 0.6657, 0.0004], ["Si", 0.8343, 0.1752, 0.9982], ["C", 0.1658, 0.6686, 0.0154], ["C", 0.3317, 0.9969, 0.0137], ["C", 0.1668, 0.1676, 0.0122], ["C", 0.3337, 0.5038, 0.0139], ["C", 0.5048, 0.8381, 0.0136], ["C", 0.4946, 0.3298, 0.0119], ["C", 0.6664, 0.6669, 0.0141], ["C", 0.8343, 0.0054, 0.0125], ["C", 0.6678, 0.1695, 0.0142], ["C", 0.8308, 0.5008, 0.015], ["C", 0.998, 0.8342, 0.0144], ["C", 0.001, 0.3361, 0.0141], ["Si", 0.1665, 0.6671, 0.0565], ["Si", 0.3332, 0.9998, 0.0555], ["Si", 0.1671, 0.1668, 0.055], ["Si", 0.3334, 0.5005, 0.0555], ["Si", 0.5014, 0.8345, 0.0556], ["Si", 0.4985, 0.332, 0.0548], ["Si", 0.6665, 0.6666, 0.0557], ["Si", 0.8335, 0.0014, 0.0552], ["Si", 0.6672, 0.1672, 0.0555], ["Si", 0.8325, 0.5, 0.0562], ["Si", 0.9996, 0.8335, 0.0559], ["Si", 0.9999, 0.3334, 0.0557], ["C", 0.1667, 0.5, 0.0696], ["C", 0.3333, 0.8333, 0.0696], ["C", 0.1667, 1.0, 0.0696], ["C", 0.3333, 0.3333, 0.0696], ["C", 0.5, 0.6667, 0.0696], ["C", 0.5, 0.1667, 0.0696], ["C", 0.6667, 0.5, 0.0696], ["C", 0.8333, 0.8333, 0.0696], ["C", 0.6667, 1.0, 0.0696], ["C", 0.8333, 0.3333, 0.0696], ["C", 0.0, 0.6667, 0.0696], ["C", 0.0, 0.1667, 0.0696], ["Si", 0.1667, 0.5, 0.1116], ["Si", 0.3333, 0.8333, 0.1116], ["Si", 0.1667, 1.0, 0.1116], ["Si", 0.3333, 0.3333, 0.1116], ["Si", 0.5, 0.6667, 0.1116], ["Si", 0.5, 0.1667, 0.1116], ["Si", 0.6667, 0.5, 0.1116], ["Si", 0.8333, 0.8333, 0.1116], ["Si", 0.6667, 1.0, 0.1116], ["Si", 0.8333, 0.3333, 0.1116], ["Si", 0.0, 0.6667, 0.1116], ["Si", 0.0, 0.1667, 0.1116], ["C", 0.1667, 0.6667, 0.1255], ["C", 0.3333, 0.0, 0.1255], ["C", 0.1667, 0.1667, 0.1255], ["C", 0.3333, 0.5, 0.1255], ["C", 0.5, 0.8333, 0.1255], ["C", 0.5, 0.3333, 0.1255], ["C", 0.6667, 0.6667, 0.1255], ["C", 0.8333, 0.0, 0.1255], ["C", 0.6667, 0.1667, 0.1255], ["C", 0.8333, 0.5, 0.1255], ["C", 0.0, 0.8333, 0.1255], ["C", 0.0, 0.3333, 0.1255], ["Si", 0.1667, 0.6667, 0.1673], ["Si", 0.3333, 0.0, 0.1673], ["Si", 0.1667, 0.1667, 0.1673], ["Si", 0.3333, 0.5, 0.1673], ["Si", 0.5, 0.8333, 0.1673], ["Si", 0.5, 0.3333, 0.1673], ["Si", 0.6667, 0.6667, 0.1673], ["Si", 0.8333, 0.0, 0.1673], ["Si", 0.6667, 0.1667, 0.1673], ["Si", 0.8333, 0.5, 0.1673], ["Si", 0.0, 0.8333, 0.1673], ["Si", 0.0, 0.3333, 0.1673], ["C", 1.0, 0.5, 0.1812], ["C", 0.1667, 0.8333, 0.1812], ["C", 0.0, 0.0, 0.1812], ["C", 0.1667, 0.3333, 0.1812], ["C", 0.3333, 0.6667, 0.1812], ["C", 0.3333, 0.1667, 0.1812], ["C", 0.5, 0.5, 0.1812], ["C", 0.6667, 0.8333, 0.1812], ["C", 0.5, 1.0, 0.1812], ["C", 0.6667, 0.3333, 0.1812], ["C", 0.8333, 0.6667, 0.1812], ["C", 0.8333, 0.1667, 0.1812], ["Si", 1.0, 0.5, 0.2231], ["Si", 0.1667, 0.8333, 0.2231], ["Si", 0.0, 0.0, 0.2231], ["Si", 0.1667, 0.3333, 0.2231], ["Si", 0.3333, 0.6667, 0.2231], ["Si", 0.3333, 0.1667, 0.2231], ["Si", 0.5, 0.5, 0.2231], ["Si", 0.6667, 0.8333, 0.2231], ["Si", 0.5, 1.0, 0.2231], ["Si", 0.6667, 0.3333, 0.2231], ["Si", 0.8333, 0.6667, 0.2231], ["Si", 0.8333, 0.1667, 0.2231], ["C", 0.1667, 0.6667, 0.2371], ["C", 0.3333, 0.0, 0.2371], ["C", 0.1667, 0.1667, 0.2371], ["C", 0.3333, 0.5, 0.2371], ["C", 0.5, 0.8333, 0.2371], ["C", 0.5, 0.3333, 0.2371], ["C", 0.6667, 0.6667, 0.2371], ["C", 0.8333, 0.0, 0.2371], ["C", 0.6667, 0.1667, 0.2371], ["C", 0.8333, 0.5, 0.2371], ["C", 0.0, 0.8333, 0.2371], ["C", 0.0, 0.3333, 0.2371], ["H", 0.1667, 0.6667, 0.2608], ["H", 0.3333, 0.0, 0.2608], ["H", 0.1667, 0.1667, 0.2608], ["H", 0.3333, 0.5, 0.2608], ["H", 0.5, 0.8333, 0.2608], ["H", 0.5, 0.3333, 0.2608], ["H", 0.6667, 0.6667, 0.2608], ["H", 0.8333, 0.0, 0.2608], ["H", 0.6667, 0.1667, 0.2608], ["H", 0.8333, 0.5, 0.2608], ["H", 0.0, 0.8333, 0.2608], ["H", 0.0, 0.3333, 0.2608], ["Al", 0.9526, 0.8656, 0.7135], ["Al", 0.3994, 0.1152, 0.7795], ["O", 0.8186, 0.7651, 0.8541], ["O", 0.9675, 0.015, 0.8036], ["O", 0.4821, 0.4899, 0.6411], ["O", 0.9975, 0.9862, 0.9628], ["O", 0.2194, 0.0104, 0.9083], ["O", 0.3298, 0.3223, 0.6851], ["O", 0.1692, 0.3478, 0.9637], ["O", 0.8305, 0.9137, 0.6894], ["O", 0.3064, 0.1119, 0.9607], ["Al", 0.2104, 0.8419, 0.8921], ["O", 0.7012, 0.8269, 0.8037], ["Al", 0.7582, 0.2932, 0.8442], ["O", 0.2079, 0.6513, 0.7462], ["O", 0.3295, 0.6984, 0.9667], ["Al", 0.8211, 0.962, 0.7778], ["O", 0.8531, 0.1774, 0.6425], ["O", 0.6045, 0.3711, 0.7007], ["O", 0.7086, 0.4242, 0.8604], ["O", 0.7838, 0.1078, 0.7767], ["O", 0.8404, 0.6687, 0.9637], ["Al", 0.4035, 0.3604, 0.827], ["O", 0.5044, 0.3101, 0.8039], ["O", 0.3578, 0.591, 0.919], ["Al", 0.2483, 0.5002, 0.8234], ["O", 0.3949, 0.2694, 0.8608], ["Al", 0.2964, 0.1995, 0.8951], ["Nb", 0.7667, 0.4986, 0.7196], ["O", 0.5026, 0.5121, 0.9639], ["Nb", 0.9391, 0.3263, 0.7786], ["Nb", 0.1391, 0.6415, 0.708], ["Al", 0.8369, 0.3577, 0.9484], ["O", 0.0009, 0.4739, 0.644], ["O", 0.3847, 0.0773, 0.6895], ["Al", 0.1291, 0.1743, 0.7911], ["O", 0.7796, 0.3209, 0.8062], ["O", 0.5253, 0.8903, 0.7581], ["Al", 0.1633, 0.1627, 0.6697], ["Nb", 0.8073, 0.8194, 0.9329], ["O", 0.3237, 0.9676, 0.7498], ["O", 0.5082, 0.0227, 0.9639], ["O", 0.081, 0.4793, 0.8042], ["O", 0.5293, 0.8554, 0.8459], ["O", 0.9783, 0.8047, 0.9216], ["O", 0.5828, 0.1449, 0.8542], ["Al", 0.8409, 0.9067, 0.8328], ["O", 0.8926, 0.9533, 0.7427], ["O", 0.0132, 0.0303, 0.6428], ["O", 0.3424, 0.6418, 0.643], ["O", 0.661, 0.6614, 0.9136], ["Nb", 0.1014, 0.6619, 0.8293], ["O", 0.1632, 0.3284, 0.6428], ["Al", 0.4529, 0.9619, 0.8406], ["O", 0.1878, 0.8501, 0.6442], ["Nb", 0.3657, 0.5146, 0.6711], ["Nb", 0.9472, 0.159, 0.8858], ["O", 0.4993, 0.9888, 0.6427], ["O", 0.7955, 0.683, 0.7067], ["O", 0.1189, 0.0336, 0.7011], ["Al", 0.853, 0.0226, 0.6573], ["O", 0.3009, 0.7995, 0.6925], ["O", 0.4247, 0.9915, 0.803], ["O", 0.221, 0.3179, 0.8178], ["Al", 0.7153, 0.7291, 0.6727], ["O", 0.1418, 0.8191, 0.9639], ["O", 0.6912, 0.8315, 0.9636], ["O", 0.0619, 0.2584, 0.7665], ["O", 0.2521, 0.1371, 0.777], ["O", 0.8818, 0.4751, 0.9174], ["O", 0.994, 0.1858, 0.6863], ["O", 0.1714, 0.4879, 0.6896], ["O", 0.9915, 0.5135, 0.9663], ["O", 0.8855, 0.3954, 0.7486], ["O", 0.1193, 0.1667, 0.8824], ["O", 0.6964, 0.8549, 0.6433], ["Al", 0.1299, 0.9616, 0.944], ["O", 0.8042, 0.676, 0.6463], ["Al", 0.326, 0.7311, 0.9302], ["O", 0.5348, 0.6456, 0.6886], ["O", 0.8416, 0.2056, 0.9624], ["Al", 0.9855, 0.6493, 0.9405], ["Al", 0.5503, 0.2702, 0.8738], ["O", 0.3564, 0.6789, 0.8014], ["Al", 0.0197, 0.4948, 0.8893], ["O", 0.8963, 0.3159, 0.8679], ["Al", 0.3499, 0.9317, 0.6645], ["Al", 0.8366, 0.6151, 0.8547], ["Al", 0.526, 0.7327, 0.8212], ["Al", 0.2434, 0.9805, 0.7164], ["O", 0.0585, 0.3613, 0.9081], ["O", 0.678, 0.3388, 0.964], ["O", 0.8506, 0.9994, 0.9125], ["Al", 0.47, 0.2604, 0.672], ["O", 0.1675, 0.7791, 0.7966], ["O", 0.9373, 0.5256, 0.6993], ["O", 0.5768, 0.1969, 0.7608], ["O", 0.4855, 0.2115, 0.909], ["O", 0.6108, 0.3044, 0.6449], ["Nb", 0.3369, 0.8124, 0.7723], ["Al", 0.0214, 0.3438, 0.6638], ["Al", 0.6417, 0.078, 0.7503], ["O", 0.7349, 0.1007, 0.7178], ["O", 0.4456, 0.5446, 0.8316], ["Al", 0.2145, 0.4081, 0.9281], ["O", 0.3806, 0.9032, 0.9142], ["O", 0.9101, 0.6001, 0.8202], ["Al", 0.874, 0.0673, 0.7151], ["O", 0.264, 0.8609, 0.8545], ["O", 0.1739, 0.5525, 0.8547], ["O", 0.3129, 0.1691, 0.6434], ["O", 0.7186, 0.5035, 0.7594], ["O", 0.1461, 0.6727, 0.915], ["Al", 0.6614, 0.3566, 0.7833], ["O", 0.0059, 0.6509, 0.8708], ["Al", 0.4877, 0.5347, 0.9269], ["O", 0.8531, 0.0559, 0.8525], ["O", 0.0796, 0.7996, 0.7188], ["O", 0.3423, 0.3565, 0.9158], ["Al", 0.4303, 0.0698, 0.9352]]}, "structure_after_r2scan": {"lattice_angstrom": [[9.228, 5.328, 0.0], [-9.228, 5.328, 0.0], [0.0, 0.0, 45.14]], "sites_fractional": [["Si", 0.9983, 0.4973, 0.6083], ["Si", 0.1674, 0.835, 0.6085], ["Si", 0.0039, 0.0035, 0.606], ["Si", 0.1671, 0.3331, 0.6045], ["Si", 0.3339, 0.6631, 0.6066], ["Si", 0.3305, 0.1665, 0.6064], ["Si", 0.4969, 0.498, 0.6044], ["Si", 0.6693, 0.8366, 0.607], ["Si", 0.4983, 0.9991, 0.6076], ["Si", 0.6549, 0.328, 0.6101], ["Si", 0.8267, 0.6666, 0.6101], ["Si", 0.8342, 0.1701, 0.606], ["C", 0.166, 0.6664, 0.5946], ["C", 0.3327, 0.0008, 0.5931], ["C", 0.1669, 0.1671, 0.5918], ["C", 0.3315, 0.4987, 0.5914], ["C", 0.5004, 0.8332, 0.5938], ["C", 0.4967, 0.3318, 0.5924], ["C", 0.6648, 0.6678, 0.5933], ["C", 0.8349, 0.0023, 0.5929], ["C", 0.6655, 0.1672, 0.5943], ["C", 0.8287, 0.4984, 0.5964], ["C", 0.9978, 0.8319, 0.5949], ["C", 0.0, 0.3339, 0.5922], ["Si", 0.1664, 0.6667, 0.5521], ["Si", 0.3333, 0.0002, 0.5515], ["Si", 0.1669, 0.1666, 0.5506], ["Si", 0.3328, 0.4998, 0.5504], ["Si", 0.5001, 0.8332, 0.5516], ["Si", 0.4996, 0.3325, 0.5511], ["Si", 0.6667, 0.6671, 0.5514], ["Si", 0.8335, 0.0003, 0.5511], ["Si", 0.6663, 0.1671, 0.5519], ["Si", 0.832, 0.4996, 0.5529], ["Si", 0.9994, 0.8325, 0.5522], ["Si", 0.9999, 0.3335, 0.5509], ["C", 0.1667, 0.5, 0.5375], ["C", 0.3333, 0.8333, 0.5375], ["C", 0.1667, 1.0, 0.5375], ["C", 0.3333, 0.3333, 0.5375], ["C", 0.5, 0.6667, 0.5375], ["C", 0.5, 0.1667, 0.5375], ["C", 0.6667, 0.5, 0.5375], ["C", 0.8333, 0.8333, 0.5375], ["C", 0.6667, 1.0, 0.5375], ["C", 0.8333, 0.3333, 0.5375], ["C", 0.0, 0.6667, 0.5375], ["C", 0.0, 0.1667, 0.5375], ["Si", 0.1667, 0.5, 0.4955], ["Si", 0.3333, 0.8333, 0.4955], ["Si", 0.1667, 1.0, 0.4955], ["Si", 0.3333, 0.3333, 0.4955], ["Si", 0.5, 0.6667, 0.4955], ["Si", 0.5, 0.1667, 0.4955], ["Si", 0.6667, 0.5, 0.4955], ["Si", 0.8333, 0.8333, 0.4955], ["Si", 0.6667, 1.0, 0.4955], ["Si", 0.8333, 0.3333, 0.4955], ["Si", 0.0, 0.6667, 0.4955], ["Si", 0.0, 0.1667, 0.4955], ["C", 0.1667, 0.6667, 0.4816], ["C", 0.3333, 0.0, 0.4816], ["C", 0.1667, 0.1667, 0.4816], ["C", 0.3333, 0.5, 0.4816], ["C", 0.5, 0.8333, 0.4816], ["C", 0.5, 0.3333, 0.4816], ["C", 0.6667, 0.6667, 0.4816], ["C", 0.8333, 0.0, 0.4816], ["C", 0.6667, 0.1667, 0.4816], ["C", 0.8333, 0.5, 0.4816], ["C", 0.0, 0.8333, 0.4816], ["C", 0.0, 0.3333, 0.4816], ["Si", 0.1667, 0.6667, 0.4397], ["Si", 0.3333, 0.0, 0.4397], ["Si", 0.1667, 0.1667, 0.4397], ["Si", 0.3333, 0.5, 0.4397], ["Si", 0.5, 0.8333, 0.4397], ["Si", 0.5, 0.3333, 0.4397], ["Si", 0.6667, 0.6667, 0.4397], ["Si", 0.8333, 0.0, 0.4397], ["Si", 0.6667, 0.1667, 0.4397], ["Si", 0.8333, 0.5, 0.4397], ["Si", 0.0, 0.8333, 0.4397], ["Si", 0.0, 0.3333, 0.4397], ["C", 1.0, 0.5, 0.4259], ["C", 0.1667, 0.8333, 0.4259], ["C", 0.0, 0.0, 0.4259], ["C", 0.1667, 0.3333, 0.4259], ["C", 0.3333, 0.6667, 0.4259], ["C", 0.3333, 0.1667, 0.4259], ["C", 0.5, 0.5, 0.4259], ["C", 0.6667, 0.8333, 0.4259], ["C", 0.5, 1.0, 0.4259], ["C", 0.6667, 0.3333, 0.4259], ["C", 0.8333, 0.6667, 0.4259], ["C", 0.8333, 0.1667, 0.4259], ["Si", 1.0, 0.5, 0.384], ["Si", 0.1667, 0.8333, 0.384], ["Si", 0.0, 0.0, 0.384], ["Si", 0.1667, 0.3333, 0.384], ["Si", 0.3333, 0.6667, 0.384], ["Si", 0.3333, 0.1667, 0.384], ["Si", 0.5, 0.5, 0.384], ["Si", 0.6667, 0.8333, 0.384], ["Si", 0.5, 1.0, 0.384], ["Si", 0.6667, 0.3333, 0.384], ["Si", 0.8333, 0.6667, 0.384], ["Si", 0.8333, 0.1667, 0.384], ["C", 0.1667, 0.6667, 0.37], ["C", 0.3333, 0.0, 0.37], ["C", 0.1667, 0.1667, 0.37], ["C", 0.3333, 0.5, 0.37], ["C", 0.5, 0.8333, 0.37], ["C", 0.5, 0.3333, 0.37], ["C", 0.6667, 0.6667, 0.37], ["C", 0.8333, 0.0, 0.37], ["C", 0.6667, 0.1667, 0.37], ["C", 0.8333, 0.5, 0.37], ["C", 0.0, 0.8333, 0.37], ["C", 0.0, 0.3333, 0.37], ["H", 0.1667, 0.6667, 0.3463], ["H", 0.3333, 0.0, 0.3463], ["H", 0.1667, 0.1667, 0.3463], ["H", 0.3333, 0.5, 0.3463], ["H", 0.5, 0.8333, 0.3463], ["H", 0.5, 0.3333, 0.3463], ["H", 0.6667, 0.6667, 0.3463], ["H", 0.8333, 0.0, 0.3463], ["H", 0.6667, 0.1667, 0.3463], ["H", 0.8333, 0.5, 0.3463], ["H", 0.0, 0.8333, 0.3463], ["H", 0.0, 0.3333, 0.3463], ["Si", 0.0016, 0.503, 0.003], ["Si", 0.1647, 0.8297, 0.0016], ["Si", 0.9995, 0.9993, 0.9997], ["Si", 0.169, 0.3373, 0.9986], ["Si", 0.335, 0.671, 0.0016], ["Si", 0.3302, 0.1578, 0.9979], ["Si", 0.4992, 0.5006, 0.9992], ["Si", 0.67, 0.8329, 0.0002], ["Si", 0.5039, 0.0036, 0.9998], ["Si", 0.6646, 0.3325, 0.0004], ["Si", 0.8328, 0.6649, 0.0007], ["Si", 0.8345, 0.1731, 0.9987], ["C", 0.167, 0.6676, 0.0155], ["C", 0.3329, 0.9969, 0.0138], ["C", 0.1676, 0.1668, 0.0119], ["C", 0.3343, 0.5019, 0.0137], ["C", 0.5052, 0.8367, 0.0136], ["C", 0.4953, 0.3297, 0.0122], ["C", 0.6669, 0.6655, 0.014], ["C", 0.835, 0.0038, 0.0124], ["C", 0.668, 0.1682, 0.0145], ["C", 0.8318, 0.4997, 0.015], ["C", 0.9991, 0.8335, 0.0144], ["C", 0.0026, 0.335, 0.0139], ["Si", 0.1665, 0.6668, 0.0566], ["Si", 0.3333, 0.9997, 0.0557], ["Si", 0.1672, 0.1667, 0.0549], ["Si", 0.3333, 0.5, 0.0555], ["Si", 0.5017, 0.8343, 0.0556], ["Si", 0.4983, 0.3318, 0.055], ["Si", 0.6665, 0.6662, 0.0557], ["Si", 0.8336, 0.0011, 0.0552], ["Si", 0.6671, 0.1668, 0.0557], ["Si", 0.8326, 0.4999, 0.0563], ["Si", 0.9996, 0.8333, 0.056], ["Si", 0.0004, 0.3333, 0.0557], ["C", 0.1667, 0.5, 0.0696], ["C", 0.3333, 0.8333, 0.0696], ["C", 0.1667, 1.0, 0.0696], ["C", 0.3333, 0.3333, 0.0696], ["C", 0.5, 0.6667, 0.0696], ["C", 0.5, 0.1667, 0.0696], ["C", 0.6667, 0.5, 0.0696], ["C", 0.8333, 0.8333, 0.0696], ["C", 0.6667, 1.0, 0.0696], ["C", 0.8333, 0.3333, 0.0696], ["C", 0.0, 0.6667, 0.0696], ["C", 0.0, 0.1667, 0.0696], ["Si", 0.1667, 0.5, 0.1116], ["Si", 0.3333, 0.8333, 0.1116], ["Si", 0.1667, 1.0, 0.1116], ["Si", 0.3333, 0.3333, 0.1116], ["Si", 0.5, 0.6667, 0.1116], ["Si", 0.5, 0.1667, 0.1116], ["Si", 0.6667, 0.5, 0.1116], ["Si", 0.8333, 0.8333, 0.1116], ["Si", 0.6667, 1.0, 0.1116], ["Si", 0.8333, 0.3333, 0.1116], ["Si", 0.0, 0.6667, 0.1116], ["Si", 0.0, 0.1667, 0.1116], ["C", 0.1667, 0.6667, 0.1255], ["C", 0.3333, 0.0, 0.1255], ["C", 0.1667, 0.1667, 0.1255], ["C", 0.3333, 0.5, 0.1255], ["C", 0.5, 0.8333, 0.1255], ["C", 0.5, 0.3333, 0.1255], ["C", 0.6667, 0.6667, 0.1255], ["C", 0.8333, 0.0, 0.1255], ["C", 0.6667, 0.1667, 0.1255], ["C", 0.8333, 0.5, 0.1255], ["C", 0.0, 0.8333, 0.1255], ["C", 0.0, 0.3333, 0.1255], ["Si", 0.1667, 0.6667, 0.1673], ["Si", 0.3333, 0.0, 0.1673], ["Si", 0.1667, 0.1667, 0.1673], ["Si", 0.3333, 0.5, 0.1673], ["Si", 0.5, 0.8333, 0.1673], ["Si", 0.5, 0.3333, 0.1673], ["Si", 0.6667, 0.6667, 0.1673], ["Si", 0.8333, 0.0, 0.1673], ["Si", 0.6667, 0.1667, 0.1673], ["Si", 0.8333, 0.5, 0.1673], ["Si", 0.0, 0.8333, 0.1673], ["Si", 0.0, 0.3333, 0.1673], ["C", 1.0, 0.5, 0.1812], ["C", 0.1667, 0.8333, 0.1812], ["C", 0.0, 0.0, 0.1812], ["C", 0.1667, 0.3333, 0.1812], ["C", 0.3333, 0.6667, 0.1812], ["C", 0.3333, 0.1667, 0.1812], ["C", 0.5, 0.5, 0.1812], ["C", 0.6667, 0.8333, 0.1812], ["C", 0.5, 1.0, 0.1812], ["C", 0.6667, 0.3333, 0.1812], ["C", 0.8333, 0.6667, 0.1812], ["C", 0.8333, 0.1667, 0.1812], ["Si", 1.0, 0.5, 0.2231], ["Si", 0.1667, 0.8333, 0.2231], ["Si", 0.0, 0.0, 0.2231], ["Si", 0.1667, 0.3333, 0.2231], ["Si", 0.3333, 0.6667, 0.2231], ["Si", 0.3333, 0.1667, 0.2231], ["Si", 0.5, 0.5, 0.2231], ["Si", 0.6667, 0.8333, 0.2231], ["Si", 0.5, 1.0, 0.2231], ["Si", 0.6667, 0.3333, 0.2231], ["Si", 0.8333, 0.6667, 0.2231], ["Si", 0.8333, 0.1667, 0.2231], ["C", 0.1667, 0.6667, 0.2371], ["C", 0.3333, 0.0, 0.2371], ["C", 0.1667, 0.1667, 0.2371], ["C", 0.3333, 0.5, 0.2371], ["C", 0.5, 0.8333, 0.2371], ["C", 0.5, 0.3333, 0.2371], ["C", 0.6667, 0.6667, 0.2371], ["C", 0.8333, 0.0, 0.2371], ["C", 0.6667, 0.1667, 0.2371], ["C", 0.8333, 0.5, 0.2371], ["C", 0.0, 0.8333, 0.2371], ["C", 0.0, 0.3333, 0.2371], ["H", 0.1667, 0.6667, 0.2608], ["H", 0.3333, 0.0, 0.2608], ["H", 0.1667, 0.1667, 0.2608], ["H", 0.3333, 0.5, 0.2608], ["H", 0.5, 0.8333, 0.2608], ["H", 0.5, 0.3333, 0.2608], ["H", 0.6667, 0.6667, 0.2608], ["H", 0.8333, 0.0, 0.2608], ["H", 0.6667, 0.1667, 0.2608], ["H", 0.8333, 0.5, 0.2608], ["H", 0.0, 0.8333, 0.2608], ["H", 0.0, 0.3333, 0.2608], ["Al", 0.9495, 0.848, 0.7115], ["Al", 0.4176, 0.0894, 0.7746], ["O", 0.854, 0.746, 0.8513], ["O", 0.9933, 0.9935, 0.7999], ["O", 0.4836, 0.4892, 0.6406], ["O", 0.0003, 0.9836, 0.9626], ["O", 0.2359, 0.0059, 0.9093], ["O", 0.3343, 0.3235, 0.6847], ["O", 0.172, 0.343, 0.9628], ["O", 0.8426, 0.9038, 0.6888], ["O", 0.3103, 0.1123, 0.9606], ["Al", 0.2353, 0.8451, 0.8939], ["O", 0.7234, 0.7997, 0.8033], ["Al", 0.764, 0.2644, 0.8398], ["O", 0.2187, 0.637, 0.7423], ["O", 0.3313, 0.6918, 0.9669], ["Al", 0.8317, 0.9314, 0.7766], ["O", 0.8556, 0.1759, 0.643], ["O", 0.6063, 0.3573, 0.7008], ["O", 0.7146, 0.3972, 0.8554], ["O", 0.7946, 0.0773, 0.7794], ["O", 0.8433, 0.6685, 0.9637], ["Al", 0.4161, 0.3288, 0.822], ["O", 0.5032, 0.2639, 0.7982], ["O", 0.3607, 0.5842, 0.9185], ["Al", 0.2685, 0.4698, 0.8101], ["O", 0.4008, 0.2457, 0.8576], ["Al", 0.3125, 0.1956, 0.8941], ["Nb", 0.7686, 0.4864, 0.7194], ["O", 0.5035, 0.5079, 0.9637], ["Nb", 0.9385, 0.2896, 0.7709], ["Nb", 0.1481, 0.6435, 0.705], ["Al", 0.8322, 0.3528, 0.9504], ["O", 0.004, 0.4746, 0.6437], ["O", 0.3698, 0.0745, 0.6916], ["Al", 0.1425, 0.1408, 0.7799], ["O", 0.7899, 0.2949, 0.8021], ["O", 0.5525, 0.8683, 0.7544], ["Al", 0.1674, 0.1686, 0.668], ["Nb", 0.8107, 0.8119, 0.934], ["O", 0.3421, 0.9357, 0.7464], ["O", 0.5091, 0.0197, 0.9642], ["O", 0.0926, 0.4209, 0.7933], ["O", 0.5221, 0.8179, 0.8393], ["O", 0.9843, 0.8032, 0.9214], ["O", 0.5883, 0.119, 0.8513], ["Al", 0.8705, 0.8864, 0.8304], ["O", 0.9046, 0.9235, 0.743], ["O", 0.016, 0.0316, 0.6426], ["O", 0.3459, 0.6404, 0.6424], ["O", 0.6657, 0.658, 0.9134], ["Nb", 0.1325, 0.6517, 0.8317], ["O", 0.1698, 0.3306, 0.6418], ["Al", 0.4621, 0.9384, 0.8371], ["O", 0.1801, 0.8487, 0.6443], ["Nb", 0.3715, 0.5169, 0.6702], ["Nb", 0.9546, 0.1394, 0.8839], ["O", 0.4897, 0.9925, 0.6433], ["O", 0.7938, 0.6666, 0.7063], ["O", 0.1108, 0.0479, 0.705], ["Al", 0.8594, 0.0251, 0.6601], ["O", 0.311, 0.7892, 0.6887], ["O", 0.4358, 0.9698, 0.7998], ["O", 0.247, 0.2856, 0.8052], ["Al", 0.719, 0.7298, 0.6718], ["O", 0.145, 0.8183, 0.9645], ["O", 0.6931, 0.8282, 0.9635], ["O", 0.0603, 0.209, 0.7538], ["O", 0.261, 0.0993, 0.7603], ["O", 0.8744, 0.461, 0.9185], ["O", 0.0099, 0.1905, 0.6843], ["O", 0.1737, 0.4842, 0.6883], ["O", 0.9909, 0.5112, 0.9664], ["O", 0.8748, 0.3832, 0.7473], ["O", 0.1318, 0.1559, 0.8832], ["O", 0.7007, 0.8587, 0.6437], ["Al", 0.1348, 0.9602, 0.9444], ["O", 0.8045, 0.673, 0.6457], ["Al", 0.3324, 0.7249, 0.9308], ["O", 0.5398, 0.6461, 0.6883], ["O", 0.8407, 0.2023, 0.9628], ["Al", 0.995, 0.6516, 0.9412], ["Al", 0.5574, 0.2467, 0.8707], ["O", 0.3893, 0.6394, 0.7901], ["Al", 0.9863, 0.4508, 0.8913], ["O", 0.89, 0.2859, 0.8672], ["Al", 0.3395, 0.9341, 0.6654], ["Al", 0.853, 0.5857, 0.8506], ["Al", 0.5389, 0.6993, 0.8163], ["Al", 0.2421, 0.0015, 0.7227], ["O", 0.0663, 0.3513, 0.9059], ["O", 0.6739, 0.336, 0.9645], ["O", 0.856, 0.9881, 0.9113], ["Al", 0.4691, 0.257, 0.6719], ["O", 0.2012, 0.7422, 0.7961], ["O", 0.9434, 0.5246, 0.6993], ["O", 0.5943, 0.1677, 0.7566], ["O", 0.496, 0.2021, 0.9067], ["O", 0.6099, 0.3041, 0.6448], ["Nb", 0.3594, 0.7883, 0.7675], ["Al", 0.0258, 0.3434, 0.6624], ["Al", 0.6681, 0.0534, 0.7486], ["O", 0.8075, 0.1164, 0.7236], ["O", 0.461, 0.511, 0.8258], ["Al", 0.2202, 0.3995, 0.9272], ["O", 0.4007, 0.8992, 0.9141], ["O", 0.9411, 0.5773, 0.8182], ["Al", 0.9627, 0.0958, 0.72], ["O", 0.274, 0.8452, 0.8554], ["O", 0.2078, 0.5336, 0.8415], ["O", 0.3136, 0.1658, 0.6433], ["O", 0.7112, 0.4838, 0.7591], ["O", 0.1542, 0.6791, 0.9164], ["Al", 0.6747, 0.3291, 0.7788], ["O", 0.0086, 0.6021, 0.8702], ["Al", 0.493, 0.5304, 0.9267], ["O", 0.8762, 0.0332, 0.8501], ["O", 0.0949, 0.8092, 0.7162], ["O", 0.3529, 0.3529, 0.9142], ["Al", 0.4351, 0.066, 0.9351]]}, "definitions": "The barrier for holes is the channel's valence edge less the insulator's, and that for electrons is the insulator's conduction edge less the channel's. By our own rule, the glass's valence edge passes over one filled level for every 20 anions, which in oxides usually puts it 0.2 to 0.7 eV under the highest, and with nitrogen can put it further. Its conduction edge passes over up to as many empty levels that are spread over fewer than ten atoms.", "run_times": ["r²SCAN and HSE06 on the channel's crystal (8 atoms): 8 s on 16 vCPUs (Intel Xeon).", "melt, quench and vibrations of the glass with PET-MAD, 6 runs (119 atoms): 934 to 1,156 s each on 4 vCPUs (Intel Xeon).", "r²SCAN relaxation of the glass in the DFT code, 6 runs (119 atoms): 106 to 622 s each on 16 vCPUs (AMD EPYC, Intel Xeon).", "levels of the glass in the DFT code, once with HSE06 and twice with dielectric-dependent PBE0, 6 runs (119 atoms): 239 to 442 s each on 16 vCPUs (AMD EPYC, Intel Xeon).", "melt and quench of the insulator on the channel with PET-MAD, 10 runs (288 atoms): 848 to 2,480 s each on 16 vCPUs (AMD EPYC, Intel Xeon).", "r²SCAN relaxation of the stack in the DFT code, 10 runs (384 atoms): 169 to 578 s each on 16 vCPUs (Intel Xeon)."]}